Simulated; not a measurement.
{"formula": "LaMn3Ge2", "space_group": "P6_3/mmc", "property": "plasma frequency and Fermi velocity", "method": {"name": "r²SCAN", "program": "The DFT code and BoltzTraP2 26.3.1", "known_error": "In our tests on 28 metals, its plasma frequencies missed the measured ones by 13% in the median and were mostly too high, most of all in the magnets Fe and FeSn, at 1.7 and 2.6 times the measured."}, "notes": ["BoltzTraP2 interpolated the bands from 192 irreducible k-points. The sums over the Fermi surface are at 300 K, without spin–orbit coupling. The plasma frequency is Drude's, unscreened. All electrons are taken to have one mean free path λ, which isn't calculated. Correlations that make electrons heavier are left out.", "These are the figures of the magnetic order that is given, and can change much with that order.", "The remaining notes are on the crystal's structure and ground state.", "r²SCAN can give a metal moments that are too large, or that the real one lacks, and can choose the wrong order.", "r²SCAN's large moments on Mn made several metals' volumes over 5% too large in our tests."], "values": {"plasma_frequency_eV": 2.84, "rms_fermi_velocity_1e5_m_per_s": 2.93, "resistivity_times_mean_free_path_1e-16_ohm_m2": 22.7, "lowest_plasma_frequency_eV": 2.73, "highest_plasma_frequency_eV": 3.04, "resistivity_times_mean_free_path_along_best_axis_1e-16_ohm_m2": 22.0, "resistivity_times_mean_free_path_along_worst_axis_1e-16_ohm_m2": 23.0, "spin_polarisation_of_current_percent": 22}, "structure": {"cell": {"a": 4.291, "c": 14.474}, "sites": [["La", "2b", 0, 0, 0.25], ["Mn", "2a", 0, 0, 0], ["Mn", "4f", "1/3", "2/3", 0.0716], ["Ge", "4f", "1/3", "2/3", 0.6127]], "relaxed_in": "r²SCAN", "starting_structure": "a calculated one from the Alexandria database"}, "ground_state": {"method": "r²SCAN", "program": "dft", "energy_above_hull_meV_per_atom": 53, "magnetic_order": "ferrimagnetic"}, "notes_on_the_results": {"notes": ["The plasma frequency is 2.73 eV in the ab plane and 3.04 along c, with a root mean square of 2.84.", "The resistivity times λ is 23.0 × 10⁻¹⁶ Ω m² in the ab plane and 22.0 along c, with a harmonic mean of 22.7.", "The mean plasma frequency is 2.22 eV for the majority spin and 1.77 eV for the minority spin, which add in squares. In these sums the two spins have 0.15 and 0.54 states per eV and atom, with root-mean-square velocities of 4.85 and 2.08 × 10⁵ m/s. With one relaxation time, the current's spin polarisation is 22%, in favour of the majority spin."]}, "run_times": {"this_property": ["r²SCAN single point with band energies, 5 runs (12 atoms, 576 k-points, spin-polarised): from 25 s (bands at 81 k-points) to 62 s (bands at 320 k-points) on 16 vCPUs (Intel Xeon), summing to 3.8 min.", "BoltzTraP2, band interpolation and Boltzmann transport, 3 runs (12 atoms): from 6 s (14 bands, 48 irreducible k-points) to 6 s (16 bands, 192 irreducible k-points) on 4 vCPUs (AMD EPYC), summing to 18 s.", "Together these used 61 vCPU-minutes."]}}